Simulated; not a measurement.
{"formula": "BaY4Te6", "space_group": "Cmcm", "property": "relaxed structure and formation energy", "method": {"name": "r²SCAN+rVV10", "program": "dft"}, "notes": ["A learned potential took the relaxation's first steps, and DFT finished it. No distortion of lower symmetry was looked for, except any that an order of spins or orbitals brings, so the crystal may be unstable against one.", "The values with spin–orbit coupling rest on a further run, with no atom moved. All the others leave it out.", "The hull is built from a list of measured and predicted phases of these elements, in the same method. Most of those were relaxed by a learned potential and then loosely by DFT, which in a few left the potential's cell as it was.", "In our tests the cohesive energies of 22 transition metals missed by 0.4 eV per atom on average, and a compound carries its elements' errors in proportion.", "The states at the Fermi level are averaged over about 0.1 eV.", "A label such as Y1 counts that element's sites, in the structure's order.", "The formation energy is relative to bcc Ba, hcp Y (ferromagnetic in r²SCAN+rVV10, unlike the real metal; the moments lower that metal by about 40 meV per Y atom) and trigonal Te.", "Our list of phases has no other structure of this formula, so none was compared."], "values": {"formation_energy_eV_per_atom": -1.731, "energy_above_hull_meV_per_atom": 27, "cohesive_energy_eV_per_atom": 4.88, "band_gap_eV": 0.0, "states_at_fermi_level_per_eV_per_atom": 0.36, "unenhanced_sommerfeld_coefficient_mJ_per_K2_per_mol_of_atoms": 0.85, "density_g_per_cm3": 5.82, "volume_Å3_per_atom": 32.66, "magnetic_order": "none", "formation_energy_with_spin_orbit_eV_per_atom": -1.722, "band_gap_with_spin_orbit_eV": 0.0, "states_at_fermi_level_with_spin_orbit_per_eV_per_atom": 0.36, "dimensions_of_bonding": 3, "is_polar": false, "nearest_neighbours_Å": {"Y–Te": 2.99, "Ba–Te": 3.4}, "neighbours": {"Ba": "8 Te (2 at 3.40, 4 at 3.47 and 2 at 3.97 Å) [1 more Te at 4.60 Å]", "Y1": "6 Te at 2.99 to 3.13 Å [YTe₆ octahedron, angles 87 to 93°]", "Y2": "6 Te at 3.05 to 3.13 Å [YTe₆ octahedron, angles 86 to 95°]", "Te1": "6 Y (4 at 3.11 and 2 at 3.13 Å)", "Te2": "2 Y at 2.99 Å (142° apart) and 2 Ba at 3.40 Å", "Te3": "5 Y (2 at 3.09, 2 at 3.10 and 1 at 3.13 Å) and 1 Ba at 3.97 Å", "Te4": "3 Y at 3.05 Å and 2 Ba at 3.47 Å"}, "lowest_mixture_of_other_formulas": [{"formula": "Y5Te6", "space_group": "C2/m", "share_of_atoms": 0.667, "formation_energy_eV_per_atom": -1.663, "structure_is_from": "Alexandria"}, {"formula": "BaY2Te4", "space_group": "Pnma", "share_of_atoms": 0.212, "formation_energy_eV_per_atom": -1.85, "structure_is_from": "the Materials Project"}, {"formula": "BaTe", "space_group": "Fm-3m", "share_of_atoms": 0.121, "formation_energy_eV_per_atom": -2.114, "structure_is_from": "the Materials Project"}], "energy_above_that_mixture_meV_per_atom": 27}, "structure": {"cell": {"a": 4.422, "b": 14.361, "c": 22.63}, "sites": [["Ba", "4c", 0, 0.1605, 0.25], ["Y", "8f", 0, 0.0923, 0.6251], ["Y", "8f", 0, 0.3592, 0.537], ["Te", "4a", 0, 0, 0], ["Te", "4c", 0, 0.8404, 0.25], ["Te", "8f", 0, 0.2675, 0.0883], ["Te", "8f", 0, 0.4553, 0.6571]], "relaxed_in": "r²SCAN+rVV10", "before_relaxation": {"source": "a calculated one from the Alexandria database", "space_group": "Cmcm", "cell": {"a": 4.449, "b": 14.437, "c": 22.846}, "sites": [["Ba", "4c", 0, 0.1596, 0.25], ["Y", "8f", 0, 0.0926, 0.6247], ["Y", "8f", 0, 0.3594, 0.5366], ["Te", "4a", 0, 0, 0], ["Te", "4c", 0, 0.8406, 0.25], ["Te", "8f", 0, 0.2671, 0.0879], ["Te", "8f", 0, 0.4556, 0.6565]]}}, "notes_on_the_results": {"notes": ["Through its 8 Te, Ba shares faces with 2 Ba, edges with 10 Y, and corners with 6 Y. Through its 6 Te, Y1 shares edges with 3 Ba and 7 Y, and corners with 2 Ba and 4 Y (Y–Te–Y 142 to 180°). Through its 6 Te, Y2 shares edges with 2 Ba and 10 Y, and corners with 1 Ba and 4 Y (Y–Te–Y 173 to 180°).", "The relaxed crystal is itself among the listed phases, one from Alexandria.", "No lower state came from starting with parallel or opposed spins."], "on_the_method": {"known_error": "On compounds with a large volume per atom in our tests, it missed measured formation enthalpies by 0.06 eV per atom and volumes by 1.7% on average. Its competing phases and elements may have used any of our builds. Put on one zero, their energies agreed within 0.13 meV per atom in nine of ten, but about one magnetic run in fifty ended in another state."}}, "run_times": {"relaxation_and_ground_state": ["The learned potential PET-MAD, first guess at the structure, which DFT may not use (22 atoms): 16 s on 4 vCPUs (AMD EPYC).", "r²SCAN+rVV10 single point, 12 runs: from 8 s (22 atoms, 48 k-points, light settings) to 2.2 min (44 atoms, 24 k-points, spin-polarised, light settings) on 16 vCPUs, summing to 7.5 min.", "r²SCAN+rVV10 relaxation (22 atoms, 54 k-points, 6 steps): 42 s on 16 vCPUs (Intel Xeon).", "r²SCAN+rVV10 single point with band energies (22 atoms, 96 k-points, bands at 86 k-points): 75 s on 16 vCPUs (Intel Xeon).", "r²SCAN+rVV10 single point with density of states (22 atoms, 40 k-points, 320-point k-mesh for the density of states): 33 s on 16 vCPUs (Intel Xeon).", "r²SCAN+rVV10+SOC single point with density of states (22 atoms, 40 k-points, 320-point k-mesh for the density of states): 3.9 min on 16 vCPUs (Intel Xeon).", "Together these used 3.7 vCPU-hours."]}}